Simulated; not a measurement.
{"formula": "HgCl2", "space_group": "Pnma", "property": "relaxed structure and ground state", "method": {"name": "r²SCAN-L", "program": "VASP 6.6.1", "in_general": "The crystal is relaxed with density functional theory in VASP, a plane-wave PAW code, using r²SCAN-L, a meta-GGA functional that takes the density's Laplacian in place of the orbitals' kinetic energy, with spin. DFT starts from a learned potential's guess (PET-MAD or PET-OMat) where that lies near the starting structure, and from the starting structure too where the guess goes far. A few collinear magnetic orders are tried wherever a moment survives, and the relaxation keeps the starting symmetry unless such an order lowers it. All this is at 0 K, for perfectly ordered crystals, without zero-point energy, spin–orbit coupling, a Hubbard U or long-range dispersion forces. VASP gives the energies, forces and stresses, and our own optimiser moves the atoms and the cell, with the stress corrected for the finite cutoff. With moments it converges badly in VASP at these settings. In our tests on 16 small magnets a tenth of its runs failed, and only four crystals had a result after four or more hours on 16 CPUs. Four elements that it doesn't take here converged in it to energies that seem too low by over 0.1 eV per atom, and a compound could do the same.", "caveats": ["In our tests this functional took one or more elements, which it isn't run on, to energies that seem too low by over 0.1 eV per atom. A compound could do the same."]}, "structure": {"cell": {"a": 12.913, "b": 6.031, "c": 4.348}, "sites": [["Hg", "4c", 0.1273, 0.25, 0.0548], ["Cl", "4c", 0.2675, 0.25, 0.3876], ["Cl", "4c", 0.489, 0.25, 0.7849]], "relaxed_in": "r²SCAN-L", "starting_structure": "a measured one from the Crystallography Open Database", "before_relaxation": {"space_group": "Pnma", "cell": {"a": 12.735, "b": 5.963, "c": 4.325}, "sites": [["Hg", "4c", 0.126, 0.25, 0.05], ["Cl", "4c", 0.255, 0.25, 0.406], ["Cl", "4c", 0.496, 0.25, 0.806]]}}, "values": {"volume_Å3_per_atom": 28.22, "density_g_per_cm3": 5.33, "formation_energy_eV_per_atom": -0.758, "band_gap_eV": 2.94, "least_direct_gap_eV": 2.94, "magnetic_order": "none"}, "measured": ["Measured at an unlisted temperature: a = 12.735 Å, b = 5.963 Å and c = 4.325 Å (Wyckoff, Crystal Structures, volume 1, 1963; COD 9009212). The relaxed volume is 3.1% larger. In the measured cell, the relaxed fractional coordinates put every atom within 0.18 Å of its measured place."], "notes_on_the_results": {"notes": ["Relaxed HgCl₂: space group Pnma, 12 atoms in the primitive cell, 28.22 Å³ per atom, 5.33 g/cm³", "Neighbours: Hg has 2 Cl at 2.32 Å (179° apart) [4 more Cl at 3.38 to 3.42 Å]. Cl1 has 1 Hg at 2.32 Å. Cl2 has 1 Hg at 2.32 Å.", "The strongest bonds, judged by their lengths, form separate HgCl₂ groups, and the shortest contact between those is Cl–Cl at 3.34 Å.", "DFT ends in this structure both from the starting structure and from a learned potential's guess.", "Formation energy: −0.758 eV per atom, from fcc Hg (space group Fm-3m, not its usual form) and Cl₂ molecules.", "Magnetism: no moments survive from a start with parallel spins.", "Band gap (r²SCAN-L): 2.94 eV, direct, at Γ."]}, "run_times": {"this_calculation": ["VASP, r²SCAN-L single point, 2 runs (12 atoms, spin-polarised, light settings): 4.8 min (12 k-points) and 4.8 min (18 k-points) on 4 vCPUs (AMD EPYC).", "The learned potential PET-OMat, finite-difference Hessian to precondition DFT's relaxation, 3 runs (12 atoms): 10 to 12 s each on 4 vCPUs, summing to 33 s.", "VASP, r²SCAN-L relaxation, 3 runs (12 atoms): from 7.0 min (12 k-points, 4 steps) to 9.8 min (12 k-points, 8 steps) on 16 vCPUs (AMD EPYC), summing to 27 min.", "VASP, r²SCAN-L single point with band energies (12 atoms, 30 k-points, bands at 76 k-points): 6.0 min on 16 vCPUs (AMD EPYC).", "Together these used 9.3 vCPU-hours."]}}